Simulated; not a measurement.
{"formula": "La6ZnIn2", "space_group": "P-62m", "property": "magnetic ground state among collinear orders", "method": {"name": "r²SCAN", "program": "dft", "known_error": "On metals with no moment on V to Ni or in an f shell in our tests, it told rightly whether a magnet has a net moment or is an antiferromagnet in 4 of 7, gave moments to 7 of 18 that have no magnetic order, and made weak magnets' moments several times too large. Its competing phases and elements may have used any of our builds. Put on one zero, their energies agreed within 0.13 meV per atom in nine of ten, but about one magnetic run in fifty ended in another state."}, "notes": ["The moments are spins alone, and a site's is that within a sphere whose radius is about 0.4 of its atom's shortest bond.", "A label such as La1 counts that element's sites, in the structure's order."], "caution": "Some of these results are doubtful; see the notes after them.", "values": {"magnetic_order": "ferrimagnetic", "kind_of_order_is_decided_in_this_method": false, "net_moment_μB_per_formula_unit": 0.39, "magnetisation_T": 0.015, "site_moments_μB": {"La1": [0.12, -0.12], "La2": [0.16, -0.05]}, "spin_polarisation_at_fermi_level_percent": -1, "list_of_orders": [{"order": "parallel spins on La2 with La1 opposed", "energy_meV_per_magnetic_atom": -7.7}, {"order": "spins opposed in all of the La1–La1 pairs at 4.88 Å and all of the La1–La2 pairs at 6.57 Å", "energy_meV_per_magnetic_atom": -6.8}, {"order": "parallel spins", "energy_meV_per_magnetic_atom": 0}]}, "structure": {"cell": {"a": 9.274, "c": 3.93}, "sites": [["La", "3f", 0.399, 0, 0], ["La", "3g", 0.7378, 0, 0.5], ["Zn", "1a", 0, 0, 0], ["In", "2d", "1/3", "2/3", 0.5]], "relaxed_in": "r²SCAN", "starting_structure": "a calculated one from the Alexandria database"}, "ground_state": {"method": "r²SCAN", "program": "dft", "energy_above_hull_meV_per_atom": 42}, "notes_on_the_results": {"notes": ["By their coarse meshes of k-points, the list's energies can be several meV off.", "The polarisation is averaged over about 0.1 eV, and is negative since it favours the minority spin.", "Started from a learned potential's guess instead, DFT relaxes the crystal into another form, with space group P-62m and 33.12 Å³ per atom, which is 11 meV per atom lower, and which the energy above the hull doesn't count. That form is ferrimagnetic, with moments of up to 0.22 μB within atomic spheres.", "The magnetic order is undecided, since the lowest states are too close to rank with confidence. One of them has opposed spins and no net moment, and the values are for another. Spins are opposed in all of the La1–La2 pairs at 3.71 Å and in none at 3.80 Å. DFT often gives a metal weak moments that the real one lacks, so this one's may not be real.", "This is the lowest state found from seven collinear starts. The list's distances and energies, per magnetic atom, are from rougher runs with fewer k-points, on the structure relaxed from parallel spins. With the two compared states relaxed and with the full k-points, the best other state whose large spins aren't parallel (spins opposed in all of the La1–La2 pairs at 3.70 Å, 2/3 of La1–La1 at 4.88 Å and all of La1–La2 at 6.57 Å) lies 0.4 meV per magnetic atom higher. The list leaves out the state without moments, which lies at +16.8. The atoms that count as magnetic here are 2/3 of the La."]}}